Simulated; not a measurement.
{"title": "The residual resistivity of Mo2N (fcc metal with ordered N in half of its octahedral holes) with H on sites of N, 12.0 for each 100 of all its sites, which is 36% of its N sites", "composition, at.%": {"Mo": 66.7, "N": 21.4, "H": 12.0}, "the perfect crystal": "Mo2N (fcc metal with ordered N in half of its octahedral holes), I4_1/amd (141)", "series": ["The residual resistivity of Mo2N (fcc metal with ordered N in half of its octahedral holes) with H on sites of N", "The residual resistivity of Mo2N (fcc metal with ordered N in half of its octahedral holes) with defects, about 12 for each 100 of all the crystal's sites", "The residual resistivity of nitrides with H on sites of N, about 12 for each 100 of all the crystal's sites"], "method": "The Kubo–Greenwood formula, summed by our own script on the levels and velocities of plane-wave PAW DFT in VASP 6.6.1, in r²SCAN, PBEsol and LDA, all on structures that PBEsol relaxed at 520 eV on 2×2×2 k-points. Each method has one self-consistent run on each cell, on 8 other inequivalent k-points, at 400 eV, with a Gaussian smearing of 0.1 eV and the PBE PAW datasets H, N and Mo. The runs have no spin, and no moments were tried. A periodic cell conducts perfectly by itself, so each one's conductivity, as a mean over directions, was summed with an added scattering rate η of 0.1 to 0.5 eV (a Lorentzian's half width), and fitted to 1/(ρ + aη) + cη. The result is the cells' mean ρ, and the extrapolation is our own. The atoms are at rest, so it leaves out phonons, as well as grain boundaries, surfaces, spin–orbit coupling and localisation beyond the cell.", "structures found by": "Three supercells of different shapes each had 128 Mo and 64 N sites. In each, 23 random N atoms were replaced by H. Each cell was shaken and relaxed on the learned potential PET-MAD, and PBEsol then relaxed its atoms and its cell. The disorder is frozen in, and wasn't annealed. We didn't calculate whether the crystal would hold so much, or would hold it in this form, so a real film may instead have other defects, clusters or a second phase.", "our tests": "We compared about 680 of our results with about 3 defects for each 100 sites, in PBEsol, with the dilute limit by another method and program, which they needn't match exactly. In hosts with ample carriers, about 530 defects with no spin gave a median of 0.99 times that limit, with four fifths between 0.78 and 1.22 times, and all between 0.3 and 2.5. Another 70 weak scatterers, whose limit is under 5 µΩ·cm, gave 0.8 to 2.3 times, and 34 that were run with spin 0.2 to 1.9. In semimetals and other hosts with few carriers, 46 gave 0.1 to 3.3 times. That leaves out the cases that we call unresolved and ten whose guests lay in another place, and no larger amount was compared. The functionals share these errors, so their spread is no bound on them.", "lab check": "This method narrowly passed its lab check on crystals. r²SCAN (or PBEsol, for three with moments) was off by a factor of 1.32 on average, where our limit for passing is 1.35, against the measured residual resistivities of 21 crystals with 2 to 26% of vacancies or solutes. It gave 0.6 to 1.3 times the measured value, but 3.5 times for one nitride whose perfect crystal is unstable. It put in the right order all ten pairs that differ only in amount, and whose measured values differ by over 20%. None had interstitials or exchanged atoms, and none was of NiAl, TiN, Ru, Mo, Rh or Ir.", "doubts": ["Some of these results are doubtful; see the notes after them."], "results": {"r²SCAN": {"the residual resistivity, in µΩ·cm": 73.8, "the same from each cell alone, µΩ·cm": [78.3, 75.6, 67.5], "the same from η of 0.2 to 0.6 eV, µΩ·cm": 77.8, "the same for the perfect crystal, which should give zero, µΩ·cm": 6.6, "states at the Fermi level, per eV and atom": 0.5, "the perfect crystal's states there": 0.51}, "PBEsol": {"the residual resistivity, in µΩ·cm": 70.7, "the same from each cell alone, µΩ·cm": [73.7, 72.1, 66.3], "the same from η of 0.2 to 0.6 eV, µΩ·cm": 75.1, "the same for the perfect crystal, which should give zero, µΩ·cm": 7.0, "states at the Fermi level, per eV and atom": 0.53, "the perfect crystal's states there": 0.54}, "LDA": {"the residual resistivity, in µΩ·cm": 70.3, "the same from each cell alone, µΩ·cm": [73.2, 71.6, 66.1], "the same from η of 0.2 to 0.6 eV, µΩ·cm": 74.8, "the same for the perfect crystal, which should give zero, µΩ·cm": 7.0, "states at the Fermi level, per eV and atom": 0.53, "the perfect crystal's states there": 0.54}}, "the methods' range, as % of their mean": 5, "the resistivity over the number of defects for each 100 of all the sites, µΩ·cm": {"r²SCAN": 6.2, "PBEsol": 5.9, "LDA": 5.9}, "each element's rough share of the states at the Fermi level within the atoms' spheres, in r²SCAN, %": {"Mo": 97, "N": 3, "H": 0}, "the relaxed cells, in PBEsol": {"density, g/cm³": 9.72, "the perfect crystal's density, g/cm³": 9.58, "swelling over the perfect crystal with as many sites, % by volume (unsure by 0.5 points or more)": -3.6, "the largest principal strain of any cell against the perfect crystal, at equal volumes, % (unsure by up to 2 points)": 1.3, "rms move of the atoms from their sites, Å": 0.07, "shortest and typical distance from an atom of the first element to the nearest of the second, Å": {"H–H": [2.76, 2.8], "H–N": [2.84, 2.89], "H–Mo": [1.97, 2.0], "N–N": [2.76, 2.83], "N–Mo": [2.04, 2.07], "Mo–Mo": [2.66, 2.75]}}, "the first cell": {"vectors, Å": [[-6.239, -10.412, -3.99], [10.405, -6.249, -3.994], [2.071, -6.218, 11.902]], "atoms, Å": [["H", 2.08, -14.6, -4.08], ["H", 2.09, -18.73, 4.03], ["H", 2.1, -16.71, 5.9], ["H", 4.19, -14.54, 1.92], ["H", 6.2, -16.65, 5.9], ["H", 0.02, -10.37, 1.92], ["H", 4.19, -12.5, 0.01], ["H", 6.3, -12.46, 5.89], ["H", 8.28, -12.45, 0.06], ["H", 8.3, -10.42, 1.99], ["H", 8.29, -14.48, 1.94], ["H", 0.01, -8.34, 0.02], ["H", 4.19, -6.23, 1.96], ["H", 2.16, -4.17, -1.95], ["H", 6.3, -10.39, 3.92], ["H", 8.3, -8.33, 0.01], ["H", 6.25, -4.14, -1.97], ["H", 10.33, -10.41, 3.95], ["H", 10.39, -12.42, 5.93], ["H", 4.19, -4.2, -0.04], ["H", 6.21, -6.26, 3.92], ["H", 12.44, -12.45, 7.91], ["H", 4.1, -14.58, -6.0], ["N", 2.08, -12.48, -2.04], ["N", 4.08, -16.66, -0.06], ["N", 6.24, -14.55, -3.97], ["N", 6.25, -12.47, -2.07], ["N", 6.17, -18.74, 3.87], ["N", -4.2, -12.48, -0.01], ["N", 6.27, -16.62, -2.03], ["N", -2.12, -10.46, -3.97], ["N", -2.11, -8.33, -2.03], ["N", -2.12, -14.56, 3.93], ["N", -2.09, -12.43, 5.93], ["N", 0.03, -12.51, -0.09], ["N", 2.07, -10.46, -3.97], ["N", 2.07, -8.29, -2.06], ["N", 2.07, -14.59, 3.94], ["N", 2.15, -12.5, 5.91], ["N", 4.18, -10.38, 1.95], ["N", 6.24, -10.4, -3.94], ["N", 6.24, -8.27, -2.05], ["N", 6.24, -14.52, 3.93], ["N", -2.09, -10.35, 3.94], ["N", 0.04, -6.26, 2.0], ["N", -0.03, -12.48, 7.92], ["N", 0.0, -10.31, 9.92], ["N", 2.13, -10.4, 3.97], ["N", 2.03, -8.32, 5.92], ["N", 4.17, -8.32, -0.03], ["N", 4.16, -12.5, 7.91], ["N", 6.22, -8.35, 5.97], ["N", 2.06, -16.67, -2.01], ["N", 8.35, -12.44, 7.93], ["N", 4.15, -18.72, 1.95], ["N", 0.03, -4.15, 0.03], ["N", 0.0, -2.05, 2.01], ["N", 0.01, -8.27, 7.93], ["N", 2.05, -6.24, 4.0], ["N", 2.03, -4.15, 5.9], ["N", -2.06, -12.52, -1.98], ["N", 4.23, -8.32, 7.88], ["N", -2.08, -16.68, 5.91], ["N", 0.04, -14.54, 1.97], ["Mo", 2.1, -14.56, -2.04], ["Mo", 4.16, -14.58, -3.98], ["Mo", 4.14, -14.56, -0.07], ["Mo", 2.13, -14.56, 1.86], ["Mo", 2.07, -18.74, 6.02], ["Mo", 4.09, -18.73, 4.06], ["Mo", 2.09, -12.56, -4.15], ["Mo", 0.01, -12.58, -2.2], ["Mo", 4.14, -16.61, 2.02], ["Mo", 6.21, -16.62, 0.07], ["Mo", 6.25, -16.62, 3.91], ["Mo", 4.14, -16.64, 5.85], ["Mo", 6.23, -14.55, -1.84], ["Mo", -2.04, -8.32, 0.05], ["Mo", -2.07, -8.3, 3.94], ["Mo", 6.23, -14.55, 1.86], ["Mo", 4.16, -12.5, -5.95], ["Mo", -2.12, -12.47, 8.05], ["Mo", 6.22, -12.48, -4.2], ["Mo", 4.16, -12.5, -2.0], ["Mo", -4.19, -12.47, 2.11], ["Mo", -2.08, -12.46, 0.12], ["Mo", -2.07, -12.48, 3.83], ["Mo", 6.22, -18.73, 1.76], ["Mo", -2.08, -10.41, -1.86], ["Mo", 0.0, -10.42, -4.03], ["Mo", 0.01, -10.42, -0.08], ["Mo", -2.03, -10.4, 1.86], ["Mo", -2.08, -14.55, 6.03], ["Mo", -0.01, -14.54, 4.08], ["Mo", 0.0, -14.56, 7.76], ["Mo", -4.21, -8.34, -2.08], ["Mo", 0.01, -12.45, 2.01], ["Mo", 2.13, -12.49, 0.05], ["Mo", 2.07, -12.48, 3.81], ["Mo", 0.01, -12.49, 5.82], ["Mo", 2.11, -10.4, -1.85], ["Mo", 4.17, -10.39, -4.01], ["Mo", 4.16, -10.44, -0.12], ["Mo", 2.06, -10.39, 1.89], ["Mo", 2.08, -14.61, 6.02], ["Mo", 4.16, -14.57, 3.93], ["Mo", 4.21, -14.58, 7.73], ["Mo", 0.01, -8.3, -1.96], ["Mo", 4.15, -12.47, 1.99], ["Mo", 6.24, -12.48, 0.02], ["Mo", 6.26, -12.47, 3.89], ["Mo", 4.24, -12.45, 5.82], ["Mo", 6.27, -10.39, -1.82], ["Mo", 8.32, -10.4, -3.89], ["Mo", 8.33, -10.4, -0.05], ["Mo", 6.26, -10.41, 1.89], ["Mo", 6.23, -14.56, 5.99], ["Mo", 8.32, -14.56, 3.95], ["Mo", 6.21, -8.31, -4.17], ["Mo", 4.16, -8.34, -2.13], ["Mo", 8.32, -12.45, 2.04], ["Mo", -0.07, -6.21, 4.07], ["Mo", 10.38, -12.48, 3.9], ["Mo", 8.33, -12.43, 5.86], ["Mo", -2.1, -10.33, 6.03], ["Mo", 0.0, -10.42, 3.93], ["Mo", 0.01, -10.38, 7.82], ["Mo", 8.28, -16.63, 5.86], ["Mo", 0.01, -8.32, 1.99], ["Mo", 2.06, -8.32, 0.04], ["Mo", 2.09, -8.32, 3.8], ["Mo", -0.08, -8.32, 5.85], ["Mo", -2.08, -6.23, -1.89], ["Mo", 2.08, -12.42, 8.02], ["Mo", -0.02, -6.27, -0.1], ["Mo", 8.32, -12.49, -2.0], ["Mo", 2.06, -10.39, 6.08], ["Mo", 4.23, -10.39, 4.04], ["Mo", 4.14, -10.39, 7.93], ["Mo", 2.1, -10.38, 9.84], ["Mo", 4.18, -8.28, 2.07], ["Mo", 6.27, -8.31, 0.05], ["Mo", 6.27, -8.32, 3.9], ["Mo", 4.15, -8.3, 5.77], ["Mo", 2.09, -6.2, -1.9], ["Mo", 6.23, -12.47, 7.91], ["Mo", 4.14, -6.25, -0.04], ["Mo", 2.12, -6.24, 1.91], ["Mo", 6.23, -10.4, 5.96], ["Mo", 8.31, -10.37, 4.0], ["Mo", 8.31, -10.39, 7.91], ["Mo", 4.17, -4.22, -2.03], ["Mo", 8.29, -8.33, 2.0], ["Mo", 10.34, -8.34, 0.09], ["Mo", 4.11, -18.78, -0.13], ["Mo", 2.07, -18.74, 1.97], ["Mo", 6.23, -6.17, -1.87], ["Mo", 10.4, -12.46, 7.95], ["Mo", 2.12, -16.65, -4.08], ["Mo", 6.25, -6.21, 1.92], ["Mo", 10.4, -10.38, 5.97], ["Mo", -4.22, -14.56, 4.01], ["Mo", 6.21, -20.81, 3.88], ["Mo", 2.08, -14.61, -6.08], ["Mo", -0.08, -4.16, 2.11], ["Mo", 2.08, -4.16, 0.04], ["Mo", 2.09, -4.16, 3.8], ["Mo", 10.37, -10.4, 1.91], ["Mo", 10.4, -14.47, 6.02], ["Mo", 2.1, -8.31, 8.03], ["Mo", 0.0, -2.03, -0.09], ["Mo", 8.31, -8.3, -2.0], ["Mo", 2.05, -6.23, 6.12], ["Mo", 4.14, -6.23, 4.0], ["Mo", 4.15, -6.24, 7.81], ["Mo", 2.08, -6.23, 9.87], ["Mo", 4.15, -4.16, 2.02], ["Mo", 0.01, -14.61, -3.96], ["Mo", 0.0, -14.62, -0.11], ["Mo", -2.08, -14.59, 1.84], ["Mo", 4.16, -8.35, 9.99], ["Mo", 6.33, -8.33, 8.06], ["Mo", -2.07, -12.55, -4.08], ["Mo", -4.16, -12.48, -2.13], ["Mo", -0.02, -16.65, 1.95], ["Mo", 2.0, -16.63, 0.07], ["Mo", 2.06, -16.65, 3.92], ["Mo", 0.04, -16.63, 5.85], ["Mo", 4.16, -16.65, -5.96], ["Mo", -4.21, -10.39, -3.91], ["Mo", -4.16, -10.4, -0.15], ["Mo", 4.16, -16.66, -2.17]]}, "notes_on_the_results": {"doubts": ["The perfect crystal should give zero, but gives 7.0 µΩ·cm in PBEsol and 7.0 µΩ·cm in LDA, as the fit can take low transitions between a crystal's own bands for scattering, and a distorted host may truly scatter. This value may be too high by about as much.", "Even with no defects, the shaken crystal's atoms ended 0.11 Å (rms) from the sites that another functional gave, so the host is unstable, or its structure depends on the functional. Its own distortion is in these values and in the perfect crystal's.", "Even the perfect crystal changed its shape by 3% as it relaxed, from the one that another functional gave, and so may no longer have the named structure."]}, "run_times": ["relaxations with the learned potential PET-MAD, and not DFT, 4 runs (192 atoms): 20 to 38 s each on 4 vCPUs (AMD EPYC).", "PBEsol relaxation, in VASP, 4 runs (192 atoms): 1,279 to 2,208 s each on 32 vCPUs (AMD EPYC, Intel Xeon).", "r²SCAN single point with optical matrix elements, in VASP, 6 runs (192 atoms): 1,246 to 2,625 s each on 32 vCPUs (AMD EPYC).", "PBEsol single point with optical matrix elements, in VASP, 6 runs (192 atoms): 819 to 1,598 s each on 32 vCPUs (AMD EPYC, Intel Xeon).", "LDA single point with optical matrix elements, in VASP, 6 runs (192 atoms): 1,102 to 1,491 s each on 32 vCPUs (AMD EPYC, Intel Xeon)."]}